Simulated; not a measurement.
{"formula": "Sr2CrTaO6", "space_group": "Fm-3m", "property": "quasiparticle band gap", "method": {"name": "G₀W₀ from r²SCAN, without phonons or spin–orbit coupling, but for the values that name the coupling", "program": "VASP 6.6.1", "known_error": "In our tests on 16 magnetic insulators of 3d metals, G₀W₀ from r²SCAN missed the measured gap, mostly an optical one, by 0.35 eV on average and by 1.1 at worst, and was usually too narrow."}, "notes": ["The d orbitals of Cr are filled as in the ground state, but neither r²SCAN nor G₀W₀ has a U.", "Whether the gap is direct is judged in the zone of the magnetic cell, which is twice as large as the crystal's primitive cell and folds its bands.", "Excitations within a partly filled d shell can absorb light far below this gap.", "VASP gives the quasiparticle levels, in the ground state's magnetic order, and our own scripts extrapolate them in k-points and basis and interpolate them between k-points.", "The remaining notes are on the crystal's structure and ground state.", "r²SCAN+U can choose the wrong magnetic order, or give one to a crystal that really has none."], "structure": {"cell": {"a": 7.895}, "sites": [["Sr", "8c", 0.25, 0.25, 0.25], ["Cr", "4a", 0, 0, 0], ["Ta", "4b", 0.5, 0.5, 0.5], ["O", "24e", 0.25, 0, 0]], "relaxed_in": "r²SCAN+U (U = 1 eV on Cr)", "starting_structure": "a calculated one from the Materials Project"}, "values": {"band_gap_eV": 3.38, "gap_type": "indirect, but nearly direct", "least_direct_gap_eV": 3.51, "numerical_error_eV": 0.17, "band_gap_with_spin_orbit_eV": 3.36, "band_gap_in_r²SCAN_eV": 2.08, "quasiparticle_weight_at_valence_top": 0.71, "quasiparticle_weight_at_conduction_bottom": 0.77}, "ground_state": {"method": "r²SCAN+U", "program": "our DFT code", "energy_above_hull_meV_per_atom": 0, "band_gap_eV": 2.59, "band_gap_with_spin_orbit_eV": 2.58, "magnetic_order": "antiferromagnetic"}, "notes_on_the_results": {"notes": ["By their charge within the atoms' spheres, the states at the top are 65% Cr d and 25% O p, and those at the bottom 37% Cr d and 35% Ta d. In these runs r²SCAN's own gap is 2.08 eV. The electrons' permittivity ε∞, in the RPA on r²SCAN's orbitals, is 5.0 on the finest mesh, and 6.4 on the one before. The quasiparticles' weights Z are 0.71 at the top and 0.77 at the bottom.", "Convergence: meshes of 2 and 8 k-points, with the screening and the empty bands cut off at 100 eV, put the two edge states 3.39 eV apart. Extrapolating the mesh changes that by 0.00 eV, and extrapolating the basis by −0.01 eV. These steps are numerical, and only their sum is G₀W₀'s gap. The basis's effect was found on a coarse mesh, in the chemical cell with parallel spins, with cutoffs of up to 400 eV, and carried to these states by a fit on their orbitals. The gap's numerical error is about ±0.17 eV, mostly from the basis.", "With spin–orbit coupling and the spins along c, the gap is 3.36 eV. The shifts are those of like states in self-consistent r²SCAN+U, at the edges' k-points and others near them in energy. That run has a U of 4 eV, starts from the collinear filling of the d orbitals, and tries no other."]}, "run_times": {"this_property": ["VASP, G₀W₀@r²SCAN quasiparticle energies with ground states in r²SCAN+U and r²SCAN, 4 runs (spin-polarised): from 1.9 min (10 atoms, 4 k-points, 320 bands, 100 eV screening cutoff) to 29 min (20 atoms, 2×2×2 k-mesh, 640 bands, 100 eV screening cutoff) on 16 vCPUs, summing to 42 min.", "VASP, G₀W₀@r²SCAN quasiparticle energies with ground states in r²SCAN+U and r²SCAN (10 atoms, 4 k-points, 2,272 bands, 400 eV screening cutoff, spin-polarised): 35 min on 32 vCPUs (AMD EPYC).", "VASP, r²SCAN+U band energies with and without spin–orbit coupling, including ground states in r²SCAN+U and r²SCAN (20 atoms, 2 k-points, spin-polarised): 11 min on 16 vCPUs (AMD EPYC).", "Together these used 33 vCPU-hours."]}}